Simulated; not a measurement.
{"formula": "Ba1.8Sr0.2CuO3", "space_group": "Immm", "property": "random alloy", "of": {"alloy": "(Ba1-xSrx)2CuO3", "x": 0.1}, "method": {"name": "r²SCAN on a special quasirandom cell of 60 atoms, at 0 K and without the entropy of mixing; the gap is HSE06's without spin–orbit coupling, from that cell's highest filled level to its lowest empty one", "program": "The DFT code, and icet 4.0 for the arrangement", "known_error": "In our tests on nine magnetic oxides of copper, HSE06's gap was always wider than the measured one, by 1.4 eV on average."}, "notes": ["The gap is that of one small arrangement, whose outermost levels may lie on a few atoms, so it can differ in a larger cell.", "In our tests two codes' mixing energies differed by up to 1.3 meV per atom, which here would be 0.04 eV in the interaction parameter.", "Without a U, r²SCAN's gap in a compound with moments on an open d shell can be several times too narrow, or missing.", "r²SCAN can choose the wrong magnetic order for an end member, or give one to a crystal that really has none.", "The cell holds only 2 Sr atoms, so it is a rough stand-in for a random alloy.", "The distances are means over each shared site's 7 nearest atoms.", "The formation energy is relative to bcc Ba, fcc Sr (ferromagnetic in r²SCAN, unlike the real metal; the moments lower it by about 8 meV per atom), fcc Cu and O₂ molecules.", "Our list of phases has no other structure of this formula, so none was compared."], "values": {"band_gap_eV": 2.56, "mixing_energy_meV_per_atom": 6.2, "interaction_parameter_eV_per_shared_site": 0.206, "formation_energy_eV_per_atom": -2.195, "net_spin_moment_μB_per_atom": 0.0, "mean_sizes_of_spin_moments_in_atomic_spheres_μB": {"Cu": 0.42}, "density_g_per_cm3": 6.21, "volume_Å3_per_atom": 16.78, "volume_above_vegards_law_percent": 0.1, "mean_nearest_neighbour_distances_Å": {"Ba–O": 2.75, "Sr–O": 2.67}}, "structure": {"cell": {"a": 3.776, "b": 4.087, "c": 13.049}, "sites": [[{"Ba": 0.9, "Sr": 0.1}, "4i", 0, 0, 0.3543], ["Cu", "2a", 0, 0, 0], ["O", "2d", 0.5, 0, 0.5], ["O", "4i", 0, 0, 0.1476]], "relaxed_in": "r²SCAN", "starting_structure": "one between the relaxed Ba2CuO3 and Sr2CuO3, both begun in the structure of Ba2CuO3, which is a calculated one from the Materials Project"}, "ground_state": {"method": "r²SCAN", "program": "dft", "energy_above_hull_meV_per_atom": 6}, "notes_on_the_results": {"notes": ["The cell's spins were started in the antiferromagnetic order that was found for Ba2CuO3. No other start was tried, so a lower state may exist, and a real alloy's spins may be disordered. The mixing energy is taken from each end member's own lowest state, which for Sr2CuO3 is antiferromagnetic.", "The structure is the supercell's average, in Ba2CuO3's symmetry, and the atoms lie up to 0.10 Å from its sites. A learned potential took the relaxation's first steps, and DFT finished it."]}, "run_times": {"this_property": ["r²SCAN single point, 18 runs: from 6 s (6 atoms, 432 k-points, light settings) to 41 s (12 atoms, 144 k-points, spin-polarised, light settings) on 4 vCPUs, summing to 4.2 min.", "r²SCAN single point, 10 runs (spin-polarised): from 6 s (12 atoms, 144 k-points, light settings) to 2.7 min (60 atoms, 45 k-points) on 16 vCPUs, summing to 4.6 min.", "r²SCAN relaxation, 4 runs (6 atoms): from 10 s (392 k-points, 5 steps) to 19 s (392 k-points, 4 steps) on 4 vCPUs, summing to 57 s.", "r²SCAN relaxation, 5 runs (spin-polarised): from 7 s (12 atoms, 90 k-points, 6 steps) to 3.6 min (60 atoms, 24 k-points, 4 steps) on 16 vCPUs, summing to 4.5 min.", "r²SCAN relaxation (12 atoms, 90 k-points, spin-polarised, 7 steps): 3.6 min on 16 vCPUs (Intel Xeon).", "r²SCAN single point, 2 runs (12 atoms, 200 k-points, spin-polarised): 56 to 86 s each on 16 vCPUs (Intel Xeon).", "r²SCAN single point with band energies, 8 runs (spin-polarised): from 9 s (12 atoms, 200 k-points, bands at 41 k-points) to 9.9 min (60 atoms, 45 k-points, bands at 84 k-points) on 16 vCPUs, summing to 23 min.", "The learned potential PET-MAD, first guess at the structure, which DFT may not use (6 atoms): 14 s on 4 vCPUs (Intel Xeon).", "The learned potential PET-OMat, relaxations of the shaken end members, with the choice of their supercell (60 atoms): 23 s on 4 vCPUs (Intel Xeon).", "icet and the learned potential PET-OMat, search for a special quasirandom structure, and its relaxation to start DFT from (60 atoms): 22 s on 4 vCPUs (Intel Xeon).", "HSE06 single point with band energies (60 atoms, 6 k-points, bands at 3 k-points, spin-polarised): 4.7 min on 32 vCPUs (AMD EPYC).", "Together these used 13 vCPU-hours.", "Its runs, timed or not, include those on its pure end members."]}}